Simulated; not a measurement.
{"formula": "BaMnIrO6", "space_group": "P312", "property": "surface energy and band edges", "of": {"face": "(0 0 0 1)", "termination": "half a plane of Ba, with 3 O at 1.82 Å beneath it as cut"}, "method": {"name": "r²SCAN+U (U = 1.7 eV on Mn) on a slab, with HSE06 for the band edges that are marked so", "program": "dft", "known_error": "Magnets with a gap are untested, and on ten faces of other crystals ionisation energies were on average 0.8 eV too low in r²SCAN and 0.4 eV off in HSE06, and up to 1.7 and 1.1 too low. No slab in those tests had a U."}, "notes": ["The slab was started in the crystal's magnetic order, and no other was tried at the face.", "The moments are sizes, for each element's outermost atoms, however deep those lie. Each is within a sphere whose radius is about 0.4 of its atom's shortest bond, so a change in that bond at the face changes the value by that alone.", "The cut leaves half of one plane on each side, and a face that ends in a whole plane can have very different values.", "The cut breaks 13.3 Ba–O (2.67 Å) bonds per nm², for the two new faces together.", "With a U, the d or f electrons at a face may have several states, and no other was sought.", "The slab is bare and stoichiometric. A learned potential (PET-OMat) chose its cut and starting positions, from which r²SCAN+U relaxed it, with its middle held. A reconstruction may have been missed.", "The values leave out spin–orbit coupling.", "The remaining notes are on the crystal's structure and ground state.", "The magnetic orders were compared without spin–orbit coupling, which is strong on Ir, and can change which is lowest.", "r²SCAN+U can choose the wrong magnetic order, or give one to a crystal that really has none."], "caution": "The crystal's structure or ground state is in some doubt; see the notes after the results.", "structure": {"cell": {"a": 5.111, "c": 5.752}, "sites": [["Ba", "1a", 0, 0, 0], ["Mn", "1d", "1/3", "2/3", 0.5], ["Ir", "1f", "2/3", "1/3", 0.5], ["O", "6l", 0.0043, 0.384, 0.6838]], "relaxed_in": "r²SCAN+U (U = 1.7 eV on Mn)", "starting_structure": "a calculated one from the Alexandria database", "slab": {"atoms": 72, "thickness_A": 23.0, "surface_cell": {"a": 5.11, "b": 8.85, "gamma": 90.0}}}, "values": {"surface_energy_J_per_m2": 0.88, "ionisation_energy_eV": 3.05, "electron_affinity_eV": 2.51, "ionisation_energy_hse06_eV": 3.96, "electron_affinity_hse06_eV": 2.25, "gap_at_face_eV": 0.55, "tensile_surface_stress_averaged_over_directions_N_per_m": -0.5, "outer_atoms_move_out_from_slab_middle_A": {"Ba": -0.44}, "moment_within_spheres_of_topmost_atoms_μB": {"Mn": 2.55, "Ir": 1.06}, "their_moment_within_spheres_in_the_crystal_μB": {"Mn": 2.59, "Ir": 1.1}}, "ground_state": {"method": "r²SCAN+U", "program": "dft", "energy_above_hull_meV_per_atom": 0, "magnetic_order": "antiferromagnetic"}, "notes_on_the_results": {"notes": ["The remaining notes are on the crystal's structure and ground state.", "The crystal has moments on Ir, which has no U, and in our tests on such compounds the gap in r²SCAN+U was typically a third of HSE06's."]}, "run_times": {"this_property": ["The learned potential PET-OMat, first guess at the structure, which DFT may not use (18 atoms): 10 s on 4 vCPUs (AMD EPYC).", "The learned potential PET-OMat, screening and relaxations of candidate slabs, 4 runs: from 73 s (at most 96 atoms, 1 face) to 9.8 min (at most 200 atoms, 5 faces) on 16 vCPUs (AMD EPYC), summing to 21 min.", "r²SCAN+U single point, 21 runs (spin-polarised): from 18 s (18 atoms, 144 k-points) to 17 min (90 atoms, 55 k-points, cell with vacuum) on 16 vCPUs, summing to 1.7 h.", "r²SCAN+U single point (18 atoms, 120 k-points, spin-polarised): 66 s on 4 vCPUs (AMD EPYC).", "r²SCAN+U relaxation in a fixed cell, 8 runs (spin-polarised, cell with vacuum): from 79 s (54 atoms, 10 k-points, 6 steps) to 13 min (90 atoms, 24 k-points, 7 steps) on 16 vCPUs (AMD EPYC), summing to 37 min.", "HSE06 single point with band energies (18 atoms, 32 k-points, bands at 2 k-points, spin-polarised): 52 s on 16 vCPUs (AMD EPYC).", "r²SCAN+U single point with band energies, 2 runs (18 atoms, bands at 1 k-point, spin-polarised): 13 s (32 k-points) and 19 s (75 k-points) on 4 vCPUs (AMD EPYC).", "r²SCAN+U single point with band energies, 2 runs (spin-polarised, cell with vacuum): 5.4 min (72 atoms, 24 k-points, bands at 29 k-points) and 11 min (90 atoms, 55 k-points, bands at 22 k-points) on 16 vCPUs (AMD EPYC).", "HSE06 single point, 3 runs (8 k-points, spin-polarised, cell with vacuum): from 4.2 min (36 atoms) to 9.3 min (54 atoms) on 16 vCPUs (AMD EPYC), summing to 21 min.", "Together these used 53 vCPU-hours.", "These runs were for 5 cuts of its faces together."]}}